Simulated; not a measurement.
{"formula": "Ni2B", "space_group": "C2/m", "property": "plasma frequency and Fermi velocity", "method": {"name": "r²SCAN", "program": "The DFT code and BoltzTraP2 26.3.1", "known_error": "In our tests on 28 metals, its plasma frequencies missed the measured ones by 13% in the median and were mostly too high, most of all in the magnets Fe and FeSn, at 1.7 and 2.6 times the measured."}, "notes": ["BoltzTraP2 interpolated the bands from 1130 irreducible k-points. The sums over the Fermi surface are at 300 K, without spin–orbit coupling. The plasma frequency is Drude's, unscreened. All electrons are taken to have one mean free path λ, which isn't calculated. Correlations that make electrons heavier are left out."], "values": {"plasma_frequency_eV": 4.62, "rms_fermi_velocity_1e5_m_per_s": 4.08, "resistivity_times_mean_free_path_1e-16_ohm_m2": 9.8, "lowest_plasma_frequency_eV": 3.23, "highest_plasma_frequency_eV": 5.31, "resistivity_times_mean_free_path_along_best_axis_1e-16_ohm_m2": 7.46, "resistivity_times_mean_free_path_along_worst_axis_1e-16_ohm_m2": 17.3}, "structure": {"cell": {"a": 7.669, "b": 2.95, "c": 5.579, "beta": 123.84}, "sites": [["Ni", "4i", 0.0826, 0, 0.3631], ["Ni", "4i", 0.3212, 0, 0.9093], ["B", "4i", 0.3678, 0, 0.3298]], "relaxed_in": "r²SCAN", "starting_structure": "a calculated one from the Alexandria database"}, "ground_state": {"method": "r²SCAN", "program": "dft", "energy_above_hull_meV_per_atom": 15, "magnetic_order": "none"}, "notes_on_the_results": {"notes": ["The plasma frequency is 5.31 eV at 11° from a, 5.04 along b and 3.23 at 11° from the normal to the ab plane, with a root mean square of 4.62. On their own k-mesh, these sums have 0.43 states per eV and atom at the Fermi level.", "The resistivity times λ is 7.46 × 10⁻¹⁶ Ω m² at 10° from a, 8.75 along b and 17.3 at 10° from the normal to the ab plane, with a harmonic mean of 9.80.", "The remaining notes are on the crystal's structure and ground state.", "The crystal lies 15 meV per atom above another structure of this formula, a measured one (COD 1511265) in space group I4/mcm."]}, "run_times": {"this_property": ["r²SCAN single point with band energies, 2 runs (6 atoms, 882 k-points): 17 s (bands at 320 k-points) and 22 s (bands at 396 k-points) on 4 vCPUs (AMD EPYC).", "r²SCAN single point with band energies (6 atoms, 882 k-points, bands at 1,130 k-points): 10 s on 16 vCPUs (AMD EPYC).", "BoltzTraP2, band interpolation and Boltzmann transport, 2 runs (6 atoms, 4 bands): 5 s (396 irreducible k-points) and 7 s (1,130 irreducible k-points) on 4 vCPUs (AMD EPYC).", "Together these used 6.1 vCPU-minutes."]}}